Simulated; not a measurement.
{"formula": "ZnIrF6", "space_group": "R-3", "property": "surface energy and band edges", "of": {"face": "(1 0 -1 1)", "terminations": ["Zn, with F at 0.45 Å beneath it as cut", "F, with F at 0.61 Å, F at 1.20 Å and Ir at 1.61 Å beneath it as cut"]}, "method": {"name": "r²SCAN on a slab", "program": "dft"}, "notes": ["The cut breaks 12.5 Zn–F (2.02 Å) bonds per nm², for the two new faces together.", "The slab's two sides differ, so its energy and stress are their means, and any pair of numbers is in the order of the terminations.", "The slab is bare and stoichiometric. A learned potential (PET-OMat) chose its cut and starting positions, from which r²SCAN relaxed it, with its middle held.", "The values leave out spin–orbit coupling.", "The remaining notes are on the crystal's structure and ground state.", "With spin–orbit coupling a gap in r²SCAN is usually too narrow, so it needn't be nearer the real one than the gap without.", "The magnetic orders were compared without spin–orbit coupling, which is strong on Ir, and can change which is lowest.", "r²SCAN can choose the wrong magnetic order, or give one to a crystal that really has none."], "caution": "Some of these results are doubtful; see the notes after them.", "structure": {"cell": {"a": 4.993, "c": 13.801}, "sites": [["Zn", "3a", 0, 0, 0], ["Ir", "3b", 0, 0, 0.5], ["F", "18f", 0.0097, 0.3592, 0.2491]], "relaxed_in": "r²SCAN", "starting_structure": "a calculated one, made by putting other elements into a structure from the Materials Project or the Crystallography Open Database and relaxing it with the learned potential PET-OMat", "slab": {"atoms": 24, "thickness_A": 12.4, "surface_cell": {"a": 4.99, "b": 5.43, "gamma": 117.4}}}, "values": {"mean_surface_energy_J_per_m2": null, "ionisation_energy_eV": null, "electron_affinity_eV": null}, "ground_state": {"method": "r²SCAN", "program": "dft", "energy_above_hull_meV_per_atom": 0, "magnetic_order": "ferromagnetic", "kind_of_order_is_decided_in_this_method": false}, "notes_on_the_results": {"notes": ["Those differ slightly, which adds to the error of any difference between the runs, and can by itself fail a check.", "More than 3.5 Å below the face, neighbouring atoms move 1.0 Å against each other as the slab relaxes, so it may no longer be a piece of this crystal. So its figures are unreliable, and none is given as a value.", "The remaining notes are on the crystal's structure and ground state.", "The magnetic order is undecided, since the lowest states are too close to rank with confidence.", "Without a U, the gap in r²SCAN of a compound with moments on an open d shell can be several times too narrow.", "Spin–orbit coupling takes the ground state's largest spin moment from 0.52 to 0.30 μB."], "on_the_method": {"known_error": "None applies, since it gives no value."}}, "run_times": {"this_property": ["The learned potential PET-OMat, first guess at the structure, which DFT may not use (8 atoms): 12 s on 4 vCPUs (AMD EPYC).", "The learned potential PET-OMat, screening and relaxations of candidate slabs, 3 runs (at most 96 atoms): from 2.0 min (1 face) to 8.4 min (14 faces) on 16 vCPUs (AMD EPYC), summing to 13 min.", "r²SCAN relaxation in a fixed cell, 12 runs (spin-polarised, cell with vacuum): from 43 s (24 atoms, 25 k-points, 7 steps) to 5.0 min (80 atoms, 40 k-points, 5 steps) on 16 vCPUs, summing to 24 min.", "r²SCAN single point (24 atoms, 110 k-points, spin-polarised, cell with vacuum): 5 s on one H100 GPU.", "r²SCAN single point, 3 runs (8 atoms, spin-polarised): from 26 s (324 k-points) to 2.9 min (1,980 k-points) on 4 vCPUs, summing to 3.8 min.", "r²SCAN single point, 19 runs (spin-polarised): from 15 s (24 atoms, 25 k-points, cell with vacuum) to 9.0 min (40 atoms, 110 k-points, cell with vacuum) on 16 vCPUs, summing to 43 min.", "r²SCAN single point with band energies, 4 runs (spin-polarised, cell with vacuum): from 2.1 min (40 atoms, 121 k-points, bands at 14 k-points) to 8.3 min (80 atoms, 77 k-points, bands at 29 k-points) on 16 vCPUs, summing to 19 min.", "r²SCAN single point with band energies, 2 runs (8 atoms, bands at 1 k-point, spin-polarised): 8 s (81 k-points) and 11 s (6×6×6 k-mesh) on 4 vCPUs (AMD EPYC).", "HSE06 single point with band energies (8 atoms, 81 k-points, bands at 3 k-points, spin-polarised): 14 s on 16 vCPUs (AMD EPYC).", "HSE06 single point, 4 runs (spin-polarised, cell with vacuum): from 2.2 min (24 atoms, 25 k-points) to 9.9 min (48 atoms, 15 k-points) on 16 vCPUs (AMD EPYC), summing to 19 min.", "r²SCAN single point (40 atoms, 36 k-points, spin-polarised, cell with vacuum): 10 min on 16 vCPUs (AMD EPYC).", "r²SCAN relaxation in a fixed cell (24 atoms, 25 k-points, spin-polarised, cell with vacuum, 7 steps): 4.2 min on 16 vCPUs (AMD EPYC).", "Together these used 36 vCPU-hours and 5 s of an H100.", "These runs were for 5 cuts of its faces together."]}}